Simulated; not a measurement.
{"formula": "Sr6RhPd", "space_group": "C2/m", "property": "one free layer's structure and bands, and the energy to peel it off the crystal", "method": {"name": "r²SCAN+rVV10", "program": "dft", "known_error": "In our tests its exfoliation energies lay within the wide scatter of measurements for three crystals and 35% under the one measurement for a fourth, and of gapless layers only graphene has been compared, whose work function it put 0.3 eV too low."}, "notes": ["The layer's values leave out spin–orbit coupling.", "The layer was relaxed with about 14 Å of vacuum between its images, keeping its symmetry, and wasn't tested for distortions or unstable vibrations. Its cell is converged to about 0.3% by its stress, with any steps made between relaxations in fixed cells.", "The space group and the ground state are the bulk crystal's, as are the sizes of the errors in the later notes, though their warnings about the method hold for the layer too."], "caution": "Some of these results are doubtful; see the notes after them.", "values": {"exfoliation_energy_meV_per_Å2": 42.9, "exfoliation_energy_meV_per_atom": 280, "layer_band_gap_eV": 0.0, "layer_states_at_fermi_level_per_eV_per_atom": 0.36, "layer_work_function_eV": 2.48, "layer_magnetic_order": "none", "layer_thickness_between_outermost_nuclei_Å": 3.92, "layer_strain_when_freed_percent": {"least": -1.7, "greatest": 1.6}, "layer_spacing_in_the_crystal_Å": 6.36, "shortest_contact_between_layers_Å": 4.35}, "structure": {"free_layer": {"layer_group_in_its_standard_setting": "cmmm", "cell": {"a": 7.371, "b": 7.371, "gamma": 105.81}, "columns": ["element", "x", "y", "height_Å"], "atoms": [["Sr", 0.2431, 0.2431, -1.96], ["Sr", 0.7569, 0.7569, -1.96], ["Sr", 0.2471, 0.7529, 0.0], ["Sr", 0.7529, 0.2471, 0.0], ["Sr", 0.2431, 0.2431, 1.96], ["Sr", 0.7569, 0.7569, 1.96], ["Rh", 0.0, 0.0, 0.0], ["Pd", 0.5, 0.5, 0.0]], "relaxed_in": "r²SCAN+rVV10"}, "bulk_crystal": {"cell": {"a": 7.41, "b": 12.726, "c": 7.406, "beta": 107.61}, "sites": [["Sr", "4i", 0.2479, 0, 0.7555], ["Sr", "8j", 0.2423, 0.1584, 0.2452], ["Rh", "2a", 0, 0, 0], ["Pd", "2d", 0, 0.5, 0.5]], "relaxed_in": "r²SCAN+rVV10", "starting_structure": "a calculated one from the Alexandria database"}}, "ground_state": {"method": "r²SCAN+rVV10", "program": "dft", "energy_above_hull_meV_per_atom": 20, "magnetic_order": "none"}, "notes_on_the_results": {"notes": ["Those differ slightly, which adds to the error of any difference between the runs, and can by itself fail a check.", "The shortest contact between the crystal's layers is Sr–Sr, which may be partly a chemical bond, unlike those in the van der Waals crystals of our tests."]}, "run_times": {"this_property": ["r²SCAN+rVV10 single point, 5 runs (8 atoms, 704 k-points): 30 to 40 s each on 16 vCPUs (AMD EPYC), summing to 2.9 min.", "r²SCAN+rVV10 single point, 3 runs (8 atoms, 64 k-points, cell with vacuum): from 29 s to 1.9 min (spin-polarised) on 16 vCPUs (AMD EPYC), summing to 3.8 min.", "r²SCAN+rVV10 single point (8 atoms, 64 k-points, cell with vacuum): 53 s on 4 vCPUs (AMD EPYC).", "r²SCAN+rVV10 relaxation in a fixed cell, 5 runs (8 atoms, 64 k-points, cell with vacuum): from 68 s (3 steps) to 1.9 min (5 steps) on 16 vCPUs (AMD EPYC), summing to 7.3 min.", "r²SCAN+rVV10 single point with band energies (8 atoms, 64 k-points, bands at 70 k-points, cell with vacuum): 36 s on 16 vCPUs (AMD EPYC).", "Together these used 4.0 vCPU-hours."]}}